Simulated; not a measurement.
{"formula": "La3Rh4Si2", "space_group": "C2/m", "property": "plasma frequency and Fermi velocity", "method": {"name": "r²SCAN", "program": "The DFT code and BoltzTraP2 26.3.1", "known_error": "In our tests on 28 metals, its plasma frequencies missed the measured ones by 13% in the median and were mostly too high, most of all in the magnets Fe and FeSn, at 1.7 and 2.6 times the measured."}, "notes": ["BoltzTraP2 interpolated the bands from 760 irreducible k-points. The sums over the Fermi surface are at 300 K, without spin–orbit coupling. The plasma frequency is Drude's, unscreened. All electrons are taken to have one mean free path λ, which isn't calculated. Correlations that make electrons heavier are left out."], "structure": {"cell": {"a": 11.221, "b": 4.168, "c": 8.778, "beta": 111.87}, "sites": [["La", "2a", 0, 0, 0], ["La", "4i", 0.3704, 0, 0.3064], ["Rh", "4i", 0.1549, 0, 0.4338], ["Rh", "4i", 0.2853, 0, 0.9251], ["Si", "4i", 0.3449, 0, 0.6907]], "relaxed_in": "r²SCAN", "starting_structure": "a calculated one from the Alexandria database"}, "values": {"plasma_frequency_eV": 2.94, "rms_fermi_velocity_1e5_m_per_s": 3.82, "resistivity_times_mean_free_path_1e-16_ohm_m2": 22.8, "lowest_plasma_frequency_eV": 1.96, "highest_plasma_frequency_eV": 3.38, "resistivity_times_mean_free_path_along_best_axis_1e-16_ohm_m2": 17.6, "resistivity_times_mean_free_path_along_worst_axis_1e-16_ohm_m2": 42.3}, "ground_state": {"method": "r²SCAN", "program": "dft", "energy_above_hull_meV_per_atom": 68, "magnetic_order": "none"}, "notes_on_the_results": {"notes": ["The plasma frequency is 3.38 eV along b, 3.27 at 4° from c and 1.96 at 4° from the normal to the bc plane, with a root mean square of 2.94. On their own k-mesh, these sums have 0.48 states per eV and atom at the Fermi level.", "The resistivity times λ is 17.6 × 10⁻¹⁶ Ω m² along b, 19.6 at 3° from c and 42.3 at 3° from the normal to the bc plane, with a harmonic mean of 22.8."]}, "run_times": {"this_property": ["r²SCAN single point with band energies, 5 runs (9 atoms, 240 k-points): from 14 s (bands at 125 k-points) to 24 s (bands at 760 k-points) on 16 vCPUs (AMD EPYC), summing to 98 s.", "BoltzTraP2, band interpolation and Boltzmann transport, 3 runs (9 atoms, 6 bands): from 3 s (125 irreducible k-points) to 5 s (760 irreducible k-points) on 4 vCPUs (AMD EPYC), summing to 11 s.", "Together these used 27 vCPU-minutes."]}}